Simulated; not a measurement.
{"formula": "KTlGeS3", "space_group": "C2/m", "property": "electric field gradients and quadrupole couplings", "method": {"name": "r²SCAN+rVV10", "program": "dft", "known_error": "In our tests on 74 crystals, 83 quadrupole couplings of various elements lay typically 10% from the measured ones, and within 25% four times in five, though small ones can be far off."}, "notes": ["The gradients are for atoms at rest. Vzz is the tensor's principal value of largest size. A coupling is the size of eQVzz/h, for the isotope's tabulated quadrupole moment Q (Stone, IAEA, INDC(NDS)-0833, 2021). A site's number counts its element's sites in the structure's order.", "Spin–orbit coupling is left out, which can move the gradients at and beside Tl. In our tests it moved some heavy elements' by next to nothing, and Bi's in Bi₂Se₃ by over half.", "We haven't compared a gradient at Tl with measurement, so the known error doesn't cover it.", "The remaining notes are on the crystal's structure and ground state.", "The gap in r²SCAN+rVV10 is typically 20 to 30% too narrow, by our tests."], "caution": "Some of these results are doubtful; see the notes after them.", "structure": {"cell": {"a": 12.674, "b": 6.643, "c": 9.235, "beta": 123.27}, "sites": [["K", "4i", 0.2, 0, 0.8241], ["Tl", "4i", 0.4009, 0, 0.6109], ["Ge", "4i", 0.1161, 0, 0.1879], ["S", "4g", 0, 0.2523, 0], ["S", "4i", 0.1063, 0, 0.4147], ["S", "4i", 0.3045, 0, 0.235]], "relaxed_in": "r²SCAN+rVV10", "starting_structure": "a calculated one, made by putting other elements into a structure from the Materials Project or the Crystallography Open Database and relaxing it with the learned potential PET-OMat"}, "values": {"sites": {"K": {"Vzz_1e21_V_per_m2": 1.38, "asymmetry": 0.35, "Vzz_axis": "at 51° to its shortest bond (to S)", "isotope": "39K", "quadrupole_coupling_size_MHz": 2.02, "highest_NQR_line_MHz": 1.03}, "Tl": {"Vzz_1e21_V_per_m2": -9.4, "asymmetry": 0.14}, "Ge": {"Vzz_1e21_V_per_m2": 6.97, "asymmetry": 0.97, "isotope": "73Ge", "quadrupole_coupling_size_MHz": 33.0, "highest_NQR_line_MHz": 5.06}, "S1": {"Vzz_1e21_V_per_m2": -14.1, "asymmetry": 0.6, "isotope": "33S", "quadrupole_coupling_size_MHz": 23.7, "highest_NQR_line_MHz": 12.5}, "S2": {"Vzz_1e21_V_per_m2": 14.3, "asymmetry": 0.12, "isotope": "33S", "quadrupole_coupling_size_MHz": 24.0, "highest_NQR_line_MHz": 12.0}, "S3": {"Vzz_1e21_V_per_m2": 15.1, "asymmetry": 0.2, "isotope": "33S", "quadrupole_coupling_size_MHz": 25.4, "highest_NQR_line_MHz": 12.8}}}, "ground_state": {"method": "r²SCAN+rVV10", "program": "dft", "energy_above_hull_meV_per_atom": 0, "magnetic_order": "none"}, "notes_on_the_results": {"notes": ["Where the asymmetry is near 1, Vzz's sign and axis say little."]}, "run_times": {"this_property": ["r²SCAN+rVV10 single point with electric field gradients (12 atoms, 120 k-points): 15 s on 16 vCPUs (Intel Xeon)."]}}